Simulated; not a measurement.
{"formula": "SrPt2Zn2", "space_group": "P4/nmm", "property": "Bader charges", "method": {"name": "r²SCAN, with Bader's analysis of the density", "program": "our DFT code", "known_error": "In our tests on over 100 crystals, our DFT code's and VASP's mean charges of an element differed by 0.01 e in the median, and by about 0.3 e at most, in perchlorates, where our DFT code's match a calculation with all the electrons."}, "notes": ["Sites are numbered by element in the order of the structure's list, and are given only where an element's atoms differ by 0.05 e or more.", "A Bader charge is not an oxidation state: in a salt it's usually smaller, and in an alloy it also counts how the atoms share the space.", "Our own script averages the atoms' charges, and gives any maximum of the density on a bond between two like atoms of a non-metal or metalloid to those atoms.", "Electrons between the atoms, as in an electride, count as an atom's unless the density has a maximum there.", "The values leave out spin–orbit coupling."], "structure": {"origin_choice": 2, "cell": {"a": 4.287, "c": 10.542}, "sites": [["Sr", "2c", 0.25, 0.25, 0.2444], ["Pt", "2a", 0.75, 0.25, 0], ["Pt", "2c", 0.25, 0.25, 0.6315], ["Zn", "2b", 0.75, 0.25, 0.5], ["Zn", "2c", 0.25, 0.25, 0.8704]], "relaxed_in": "r²SCAN", "starting_structure": "a calculated one from the Alexandria database"}, "values": {"mean_charges_e": {"Sr": 1.44, "Pt": -1.08, "Zn": 0.36}, "charges_of_unlike_sites_e": {"Pt1": -0.85, "Pt2": -1.31}, "mean_basin_volumes_Å3": {"Sr": 17.8, "Pt": 25.5, "Zn": 14.0}}, "ground_state": {"method": "r²SCAN", "program": "our DFT code", "energy_above_hull_meV_per_atom": 1, "magnetic_order": "none"}, "notes_on_the_results": {"notes": ["The remaining notes are on the crystal's structure and ground state.", "Spin–orbit coupling takes the ground state's density of states at the Fermi level from 0.31 to 0.23 per eV per atom."]}, "run_times": {"this_property": ["Our DFT code, r²SCAN single point with Bader charges (10 atoms, 432 k-points): 44 s on 4 vCPUs (Intel Xeon)."]}}